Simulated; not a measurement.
{"formula": "Pd8SnBi2", "space_group": "C2/m", "property": "orbital make-up of the electronic states", "method": {"name": "r²SCAN, with Löwdin's projections of the states", "program": "our DFT code", "known_error": "In our tests on 61 crystals, our DFT code and VASP agreed within 0.05 eV on a centre and 1 point on a share nine times in ten, but another choice of orbitals often changes a share by 10 to 60% of itself, and typically moves a centre by 0.1 eV, or by 0.3 for an early metal's d and 0.7 for a metal's p."}, "notes": ["Our DFT code projects the states on free atoms' orbitals, made orthogonal by Löwdin's method, and our own script averages over energy, so counts and shares are approximate.", "A shell's centre is the mean energy of the middle 80% of its filled states, over all its element's atoms, and its marks are the means around their 10% and 90% points. Its count includes its share of the bonds, so a formally empty shell has one too.", "Energies are from the Fermi level, and states are counted down to −12 eV, or −17 for Sn 5s, Sn 5p, Bi 6s and Bi 6p. A shell may have gaps between its marks, so its centre is a mean and needn't be a level. Weight in a distant band can pull a mark far out, and the centre too.", "Densities of states are of both spins, and are converged to about 5%, except beside narrow peaks and in dips. Those at the Fermi level are averaged over about 0.1 eV, so beside a steep edge they take in its tail.", "The rest of the states lies in shells that aren't named, such as most elements' outer s, or in no orbital, as between the atoms. Most metals' empty p shells aren't projected on, so their neighbours' counts and shares take in part of that weight.", "These states are calculated without spin–orbit coupling, which would split Bi 6p and Sn 5p."], "values": {"filled_shells": {"Pd 4d": {"electrons_per_atom": 9.4, "centre_eV": -2.74, "lower_mark_eV": -4.6, "upper_mark_eV": -1.1}, "Sn 5s": {"electrons_per_atom": 1.3, "centre_eV": -8.23, "lower_mark_eV": -9.1, "upper_mark_eV": -2.3}, "Sn 5p": {"electrons_per_atom": 2.5, "centre_eV": -4.03, "lower_mark_eV": -5.7, "upper_mark_eV": -1.0}, "Bi 6s": {"electrons_per_atom": 1.7, "centre_eV": -11.26, "lower_mark_eV": -12.6, "upper_mark_eV": -3.4}, "Bi 6p": {"electrons_per_atom": 3.1, "centre_eV": -3.98, "lower_mark_eV": -5.8, "upper_mark_eV": -0.7}}, "states_at_the_fermi_level_per_eV_per_atom": 0.4, "mean_states_per_eV_per_atom_in_ranges_from_the_fermi_level": {"−1.5 to 0 eV": 0.99, "−0.3 to 0 eV": 0.4, "0 to 0.3 eV": 0.39, "0 to 1.5 eV": 0.36}, "shares_at_the_fermi_level_percent": {"Pd 4d": 51, "Bi 6p": 22, "Sn 5p": 7, "Bi 6s": 3, "Sn 5s": 3, "the rest": 14}, "states_at_the_fermi_level_per_eV_per_atom_of_its_element": {"Pd 4d": 0.28, "Sn 5s": 0.13, "Sn 5p": 0.31, "Bi 6s": 0.067, "Bi 6p": 0.49}}, "structure": {"cell": {"a": 15.134, "b": 4.183, "c": 6.35, "beta": 107.7}, "sites": [["Pd", "4i", 0.0826, 0, 0.446], ["Pd", "4i", 0.1708, 0, 0.9236], ["Pd", "4i", 0.3531, 0, 0.7996], ["Pd", "4i", 0.4663, 0, 0.2524], ["Sn", "2a", 0, 0, 0], ["Bi", "4i", 0.299, 0, 0.338]], "relaxed_in": "r²SCAN", "starting_structure": "a calculated one from the Alexandria database"}, "ground_state": {"method": "r²SCAN", "program": "our DFT code", "energy_above_hull_meV_per_atom": 30, "magnetic_order": "none"}, "notes_on_the_results": {"notes": ["Within 1.5 eV of the Fermi level the density of states, per eV and atom and averaged over about 0.1 eV, is highest (1.67) at −1.35 eV. Within 1.5 eV of the Fermi level it is lowest (0.30) at +0.65 eV."]}, "run_times": {"this_property": ["Our DFT code, r²SCAN single point with density of states (11 atoms, 486 k-points, 2,816-point k-mesh for the density of states): 91 s on 16 vCPUs (AMD EPYC)."]}}